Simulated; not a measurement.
{"formula": "La3Ce2PuN6", "space_group": "C2/m", "property": "relaxed structure and formation energy", "method": {"name": "r²SCAN", "program": "dft", "known_error": "On compounds of Pa to Cm in our tests, with or without rVV10, it missed over 50 measured formation enthalpies by 0.07 to 0.08 eV per atom and 147 volumes by 2.2% on average."}, "notes": ["A learned potential took the relaxation's first steps, and DFT finished it. No distortion of lower symmetry was looked for, except any that an order of spins or orbitals brings, so the crystal may be unstable against one.", "The values with spin–orbit coupling rest on a further run, with no atom moved and the spins started along c. All the others leave it out. With Pa to Cm we haven't tested the coupling's effect on the formation energy against measurement, and it can differ much between functionals and between programs.", "The hull is built from a list of measured and predicted phases of these elements, in the same method. Most of those were relaxed by a learned potential and then loosely by DFT, which in a few left the potential's cell as it was.", "In our tests the cohesive energies of Th to Cm missed by up to 1 eV per atom.", "The density takes Pu's mass number as 244.", "The states at the Fermi level are averaged over about 0.1 eV.", "A label such as La1 counts that element's sites, in the structure's order.", "Our list of phases has no other structure of this formula, so none was compared.", "r²SCAN leaves the 4f electron of trivalent Ce at the Fermi level, which can make an insulator a metal. A partly filled 4f shell has several states in r²SCAN, and a calculation can end in one that is up to 0.1 eV per atom above the lowest.", "A partly filled 5f shell has several states in r²SCAN, and a calculation can end in one that is up to 0.1 eV per atom above the lowest, with another gap and another ranking of the magnetic orders. In our tests, r²SCAN's volumes for metals with moments on plutonium ran from 6% too small to 10% too large.", "The moments on plutonium are the spins alone, without the orbital moment, which opposes the spin and is usually as large or larger. The real moments on plutonium, and their order, may be quite different, and in many such metals they vanish. With five 5f electrons plutonium's real moment is about 1 μB at most, and with six it is zero, so a larger spin here doesn't mean a larger real moment.", "Plutonium has no stable isotope, so this crystal is radioactive.", "DFT can miss strong correlation in the 5f bands of plutonium, so the real states at the Fermi level may be quite different.", "r²SCAN can give a metal moments that are too large, or that the real one lacks, and can choose the wrong order.", "The moment on Ce is the spin alone, without the orbital moment, which opposes the spin and is usually larger."], "caution": "Some of these results are doubtful; see the notes after them.", "structure": {"cell": {"a": 6.293, "b": 10.904, "c": 6.334, "beta": 109.35}, "sites": [["La", "2a", 0, 0, 0], ["La", "4g", 0, 0.3335, 0], ["Ce", "4h", 0, 0.167, 0.5], ["Pu", "2d", 0, 0.5, 0.5], ["N", "4i", 0.2469, 0, 0.7298], ["N", "8j", 0.2397, 0.3349, 0.7271]], "relaxed_in": "r²SCAN", "before_relaxation": {"source": "a calculated one from the Alexandria database", "space_group": "C2/m", "cell": {"a": 6.274, "b": 10.866, "c": 6.321, "beta": 109.34}, "sites": [["La", "2a", 0, 0, 0], ["La", "4g", 0, 0.3333, 0], ["Ce", "4h", 0, 0.1667, 0.5], ["Pu", "2d", 0, 0.5, 0.5], ["N", "4i", 0.2485, 0, 0.7256], ["N", "8j", 0.2372, 0.337, 0.7227]]}}, "values": {"formation_energy_eV_per_atom": -1.588, "energy_above_hull_meV_per_atom": 12, "cohesive_energy_eV_per_atom": 5.9, "band_gap_eV": 0.0, "states_at_fermi_level_per_eV_per_atom": 0.55, "unenhanced_sommerfeld_coefficient_mJ_per_K2_per_mol_of_atoms": 1.31, "density_g_per_cm3": 8.3, "volume_Å3_per_atom": 17.09, "magnetic_order": "ferromagnetic", "kind_of_order_is_decided_in_this_method": false, "net_moment_μB_per_formula_unit": 5.78, "formation_energy_with_spin_orbit_eV_per_atom": -1.599, "band_gap_with_spin_orbit_eV": 0.0, "states_at_fermi_level_with_spin_orbit_per_eV_per_atom": 0.56, "dimensions_of_bonding": 3, "is_polar": false, "nearest_neighbours_Å": {"Pu–N": 2.48, "Ce–N": 2.5, "La–N": 2.64}, "neighbours": {"La1": "6 N (4 at 2.65 and 2 at 2.67 Å), 6 La (4 at 3.63 and 2 at 3.64 Å), 2 Pu at 3.65 Å and 4 Ce at 3.65 Å [LaN₆ octahedron, angles 85 to 95°]", "La2": "6 N (4 at 2.64 and 2 at 2.68 Å), 6 La (3 at 3.63 and 3 at 3.64 Å), 4 Ce at 3.65 Å and 2 Pu at 3.65 Å [LaN₆ octahedron, angles 86 to 94°]", "Ce": "6 N (2 at 2.50, 2 at 2.51 and 2 at 2.52 Å), 3 Ce (2 at 3.63 and 1 at 3.64 Å), 3 Pu (1 at 3.63 and 2 at 3.64 Å) and 6 La at 3.65 Å [CeN₆ octahedron, angles 86 to 93°]", "Pu": "6 N (4 at 2.48 and 2 at 2.49 Å), 6 Ce (2 at 3.63 and 4 at 3.64 Å) and 6 La at 3.65 Å [PuN₆ octahedron, angles 87 to 93°]", "N1": "1 Pu at 2.49 Å, 2 Ce at 2.52 Å and 3 La (2 at 2.64 and 1 at 2.67 Å)", "N2": "1 Pu at 2.48 Å, 2 Ce at 2.50 and 2.51 Å and 3 La (1 at 2.64, 1 at 2.65 and 1 at 2.68 Å)"}, "lowest_mixture_of_other_formulas": [{"formula": "La5CeN6", "space_group": "C2/m", "share_of_atoms": 0.5, "formation_energy_eV_per_atom": -1.561, "structure_is_from": "Alexandria"}, {"formula": "CePuN2", "space_group": "R-3m", "share_of_atoms": 0.333, "formation_energy_eV_per_atom": -1.648, "structure_is_by_analogy": true}, {"formula": "LaCeN2", "space_group": "R-3m", "share_of_atoms": 0.167, "formation_energy_eV_per_atom": -1.619, "structure_is_from": "the Materials Project"}], "energy_above_that_mixture_meV_per_atom": 12}, "notes_on_the_results": {"notes": ["Through its 6 N, each La shares edges with 6 La, 4 Ce and 2 Pu, and corners with 4 Ce and 2 Pu. Through its 6 N, Ce shares edges with 6 La, 3 Ce and 3 Pu, and corners with 6 La. Through its 6 N, Pu shares edges with 6 La and 6 Ce, and corners with 6 La.", "The formation energy is relative to double hcp La, fcc Ce, distorted δ-Pu (not its usual form, antiferromagnetic in r²SCAN, unlike the real metal) and N₂ molecules.", "The magnetic order is undecided, since an order that lay near or below parallel spins in rougher runs has no final run on this structure.", "A distortion to a lower symmetry shifts atoms by up to 0.02 Å, which is averaged out in the structure that is given."]}, "run_times": {"relaxation_and_ground_state": ["The learned potential PET-OMat, first guess at the structure, which DFT may not use (12 atoms): 7 s on 4 vCPUs (Intel Xeon).", "r²SCAN single point (12 atoms, 60 k-points, spin-polarised): 2.5 min on 4 vCPUs (Intel Xeon).", "r²SCAN single point, 19 runs (spin-polarised): from 23 s (12 atoms, 240 k-points, light settings) to 15 min (24 atoms, 256 k-points) on 16 vCPUs, summing to 64 min.", "r²SCAN single point (24 atoms, 256 k-points, spin-polarised): 26 min on 32 vCPUs (Intel Xeon).", "r²SCAN relaxation, 3 runs (spin-polarised): from 5.0 min (12 atoms, 6×6×6 k-mesh, 7 steps) to 73 min (24 atoms, 256 k-points, 8 steps) on 16 vCPUs (Intel Xeon), summing to 92 min.", "r²SCAN single point, with its SCF unconverged (24 atoms, 256 k-points, spin-polarised): 7.5 min on 16 vCPUs (AMD EPYC).", "r²SCAN single point with band energies, 2 runs (12 atoms, 504 k-points, spin-polarised): 2.6 min (bands at 322 k-points) and 7.2 min (bands at 321 k-points) on 16 vCPUs.", "r²SCAN single point with density of states (12 atoms, 100 k-points, 800-point k-mesh for the density of states, spin-polarised): 2.5 min on 16 vCPUs (Intel Xeon).", "r²SCAN+SOC single point with density of states (12 atoms, 100 k-points, 800-point k-mesh for the density of states): 20 min on 16 vCPUs (Intel Xeon).", "Together these used 66 vCPU-hours."]}}